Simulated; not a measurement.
{"series": "dissociative adsorption, as the cover of the other sites changes (reaction: PH₂C(CH₃)₃(g) → PHC(CH₃)₃* + H*; crystal: Ge; face: (001)-2×1; at the two atoms of one dimer (bare Ge and bare Ge))", "what_changes": "the cover of the other sites", "about": "These values are gathered from the members' own records, and the series may have further members that aren't given here. A pair of members is compared in the methods that have both. The methods disagree on it if two put it in opposite orders, each by more than any stated margin, and it's otherwise too close to tell if one is within that margin. Signs are counted likewise. A percentage is null where the mean size is within the margin. Agreement between methods doesn't show that they're right.", "quantities": [{"quantity": "the barrier from the lowest earlier minimum on the surface to the saddle, in eV", "methods_and_checks": [{"for": ["H"], "about": "Plane-wave PAW DFT on slabs in the DFT code, with no zero-point terms. A learned potential proposed the structures, r²SCAN+rVV10 converged them, and any other method is a single point on those. This sort of step missed our check against measurements. Against 3 measured activation energies of hydrides' and HCl's sticking on Si(001) and Ge(001), with zero-point terms added and the lowest of our mechanisms for each, r²SCAN+rVV10 was off by 0.33 eV on average (98% of their mean size), and too low in each. On the same structures the error was 0.26 eV (77%) in HSE06-D3(BJ), 0.21 eV (62%) in rev-vdW-DF2, 0.19 eV (57%) in RPBE. An apparent activation energy of sticking is only a rough measure of the saddle's energy from the gas. RPBE has no dispersion term, so can put a state that dispersion binds, as it does a large adsorbed molecule, far too high. The methods' agreement is therefore also counted without it. A value “on a cluster” is a hybrid's on the slab, corrected to the named method on a cluster that is cut from it, and so isn't independent of that hybrid's."}, {"for": ["none"], "about": "Plane-wave PAW DFT on slabs in the DFT code, with no zero-point terms. A learned potential proposed the structures, r²SCAN+rVV10 converged them, and any other method is a single point on those. This sort of step missed our check against measurements. Against 3 measured activation energies of hydrides' and HCl's sticking on Si(001) and Ge(001), with zero-point terms added and the lowest of our mechanisms for each, r²SCAN+rVV10 was off by 0.33 eV on average (98% of their mean size), and too low in each. On the same structures the error was 0.26 eV (77%) in HSE06-D3(BJ), 0.21 eV (62%) in rev-vdW-DF2, 0.19 eV (57%) in RPBE. An apparent activation energy of sticking is only a rough measure of the saddle's energy from the gas. RPBE has no dispersion term, so can put a state that dispersion binds, as it does a large adsorbed molecule, far too high. The methods' agreement is therefore also counted without it."}], "members": [{"member": "H", "r²SCAN+rVV10": 0.81, "HSE06-D3(BJ)": 0.91, "rev-vdW-DF2": 0.83, "RPBE": 0.74, "ωB97M-V on a cluster": 1.18}, {"member": "none", "r²SCAN+rVV10": 0.89, "HSE06-D3(BJ)": 1.01, "rev-vdW-DF2": 0.87, "RPBE": 0.79}], "agreement": {"margin": 0.03, "all methods but RPBE and ωB97M-V on a cluster": {"on_each_member's_sign": {"agree": 2, "disagree": 0}, "on_each_pair's_order": {"agree": 1, "disagree": 0}}, "all methods": {"on_each_member's_sign": {"agree": 2, "disagree": 0}, "on_each_pair's_order": {"agree": 1, "disagree": 0}}, "HSE06-D3(BJ) against r²SCAN+rVV10": {"on_each_member's_sign": {"agree": 2, "disagree": 0}, "on_each_pair's_order": {"agree": 1, "disagree": 0}, "mean_difference": 0.11, "mean_absolute_difference_as_percent_of_the_mean_size": 12.9, "mean_absolute_difference_in_changes_between_members_as_percent_of_their_mean_size": 25.0}, "rev-vdW-DF2 against r²SCAN+rVV10": {"on_each_member's_sign": {"agree": 2, "disagree": 0}, "on_each_pair's_order": {"agree": 1, "disagree": 0}, "mean_difference": 0.0, "mean_absolute_difference_as_percent_of_the_mean_size": 2.4, "mean_absolute_difference_in_changes_between_members_as_percent_of_their_mean_size": 50.0}, "RPBE against r²SCAN+rVV10": {"on_each_member's_sign": {"agree": 2, "disagree": 0}, "on_each_pair's_order": {"agree": 1, "disagree": 0}, "mean_difference": -0.085, "mean_absolute_difference_as_percent_of_the_mean_size": 10.0, "mean_absolute_difference_in_changes_between_members_as_percent_of_their_mean_size": 37.5}}}, {"quantity": "the largest rise on the whole way from the reactants to the products, any desorption included, in eV", "methods_and_checks": [{"for": ["H"], "about": "Plane-wave PAW DFT on slabs in the DFT code, with no zero-point terms. A learned potential proposed the structures, r²SCAN+rVV10 converged them, and any other method is a single point on those. This sort of step missed our check against measurements. Against 3 measured activation energies of hydrides' and HCl's sticking on Si(001) and Ge(001), with zero-point terms added and the lowest of our mechanisms for each, r²SCAN+rVV10 was off by 0.33 eV on average (98% of their mean size), and too low in each. On the same structures the error was 0.26 eV (77%) in HSE06-D3(BJ), 0.21 eV (62%) in rev-vdW-DF2, 0.19 eV (57%) in RPBE. An apparent activation energy of sticking is only a rough measure of the saddle's energy from the gas. RPBE has no dispersion term, so can put a state that dispersion binds, as it does a large adsorbed molecule, far too high. The methods' agreement is therefore also counted without it. A value “on a cluster” is a hybrid's on the slab, corrected to the named method on a cluster that is cut from it, and so isn't independent of that hybrid's."}, {"for": ["none"], "about": "Plane-wave PAW DFT on slabs in the DFT code, with no zero-point terms. A learned potential proposed the structures, r²SCAN+rVV10 converged them, and any other method is a single point on those. This sort of step missed our check against measurements. Against 3 measured activation energies of hydrides' and HCl's sticking on Si(001) and Ge(001), with zero-point terms added and the lowest of our mechanisms for each, r²SCAN+rVV10 was off by 0.33 eV on average (98% of their mean size), and too low in each. On the same structures the error was 0.26 eV (77%) in HSE06-D3(BJ), 0.21 eV (62%) in rev-vdW-DF2, 0.19 eV (57%) in RPBE. An apparent activation energy of sticking is only a rough measure of the saddle's energy from the gas. RPBE has no dispersion term, so can put a state that dispersion binds, as it does a large adsorbed molecule, far too high. The methods' agreement is therefore also counted without it."}], "members": [{"member": "H", "r²SCAN+rVV10": 0.81, "HSE06-D3(BJ)": 0.91, "rev-vdW-DF2": 0.83, "RPBE": 0.74, "ωB97M-V on a cluster": 1.18}, {"member": "none", "r²SCAN+rVV10": 0.89, "HSE06-D3(BJ)": 1.01, "rev-vdW-DF2": 0.87, "RPBE": 0.79}], "agreement": {"margin": 0.03, "all methods but RPBE and ωB97M-V on a cluster": {"on_each_member's_sign": {"agree": 2, "disagree": 0}, "on_each_pair's_order": {"agree": 1, "disagree": 0}}, "all methods": {"on_each_member's_sign": {"agree": 2, "disagree": 0}, "on_each_pair's_order": {"agree": 1, "disagree": 0}}, "HSE06-D3(BJ) against r²SCAN+rVV10": {"on_each_member's_sign": {"agree": 2, "disagree": 0}, "on_each_pair's_order": {"agree": 1, "disagree": 0}, "mean_difference": 0.11, "mean_absolute_difference_as_percent_of_the_mean_size": 12.9, "mean_absolute_difference_in_changes_between_members_as_percent_of_their_mean_size": 25.0}, "rev-vdW-DF2 against r²SCAN+rVV10": {"on_each_member's_sign": {"agree": 2, "disagree": 0}, "on_each_pair's_order": {"agree": 1, "disagree": 0}, "mean_difference": 0.0, "mean_absolute_difference_as_percent_of_the_mean_size": 2.4, "mean_absolute_difference_in_changes_between_members_as_percent_of_their_mean_size": 50.0}, "RPBE against r²SCAN+rVV10": {"on_each_member's_sign": {"agree": 2, "disagree": 0}, "on_each_pair's_order": {"agree": 1, "disagree": 0}, "mean_difference": -0.085, "mean_absolute_difference_as_percent_of_the_mean_size": 10.0, "mean_absolute_difference_in_changes_between_members_as_percent_of_their_mean_size": 37.5}}}, {"quantity": "the saddle's energy from the gas, in eV", "methods_and_checks": [{"for": ["H"], "about": "Plane-wave PAW DFT on slabs in the DFT code, with no zero-point terms. A learned potential proposed the structures, r²SCAN+rVV10 converged them, and any other method is a single point on those. This sort of step missed our check against measurements. Against 3 measured activation energies of hydrides' and HCl's sticking on Si(001) and Ge(001), with zero-point terms added and the lowest of our mechanisms for each, r²SCAN+rVV10 was off by 0.33 eV on average (98% of their mean size), and too low in each. On the same structures the error was 0.26 eV (77%) in HSE06-D3(BJ), 0.21 eV (62%) in rev-vdW-DF2, 0.19 eV (57%) in RPBE. An apparent activation energy of sticking is only a rough measure of the saddle's energy from the gas. RPBE has no dispersion term, so can put a state that dispersion binds, as it does a large adsorbed molecule, far too high. The methods' agreement is therefore also counted without it. A value “on a cluster” is a hybrid's on the slab, corrected to the named method on a cluster that is cut from it, and so isn't independent of that hybrid's."}, {"for": ["none"], "about": "Plane-wave PAW DFT on slabs in the DFT code, with no zero-point terms. A learned potential proposed the structures, r²SCAN+rVV10 converged them, and any other method is a single point on those. This sort of step missed our check against measurements. Against 3 measured activation energies of hydrides' and HCl's sticking on Si(001) and Ge(001), with zero-point terms added and the lowest of our mechanisms for each, r²SCAN+rVV10 was off by 0.33 eV on average (98% of their mean size), and too low in each. On the same structures the error was 0.26 eV (77%) in HSE06-D3(BJ), 0.21 eV (62%) in rev-vdW-DF2, 0.19 eV (57%) in RPBE. An apparent activation energy of sticking is only a rough measure of the saddle's energy from the gas. RPBE has no dispersion term, so can put a state that dispersion binds, as it does a large adsorbed molecule, far too high. The methods' agreement is therefore also counted without it."}], "members": [{"member": "H", "r²SCAN+rVV10": -0.69, "HSE06-D3(BJ)": -0.75, "rev-vdW-DF2": -0.44, "RPBE": 0.33, "ωB97M-V on a cluster": -0.36}, {"member": "none", "r²SCAN+rVV10": -0.66, "HSE06-D3(BJ)": -0.68, "rev-vdW-DF2": -0.37, "RPBE": 0.4}], "agreement": {"margin": 0.03, "all methods but RPBE and ωB97M-V on a cluster": {"on_each_member's_sign": {"agree": 2, "disagree": 0}, "on_each_pair's_order": {"agree": 0, "disagree": 0, "too_close_to_tell": 1}}, "all methods": {"on_each_member's_sign": {"agree": 0, "disagree": 2}, "on_each_pair's_order": {"agree": 0, "disagree": 0, "too_close_to_tell": 1}}, "HSE06-D3(BJ) against r²SCAN+rVV10": {"on_each_member's_sign": {"agree": 2, "disagree": 0}, "on_each_pair's_order": {"agree": 0, "disagree": 0, "too_close_to_tell": 1}, "mean_difference": -0.04, "mean_absolute_difference_as_percent_of_the_mean_size": 5.9, "mean_absolute_difference_in_changes_between_members_as_percent_of_their_mean_size": null}, "rev-vdW-DF2 against r²SCAN+rVV10": {"on_each_member's_sign": {"agree": 2, "disagree": 0}, "on_each_pair's_order": {"agree": 0, "disagree": 0, "too_close_to_tell": 1}, "mean_difference": 0.27, "mean_absolute_difference_as_percent_of_the_mean_size": 40.0, "mean_absolute_difference_in_changes_between_members_as_percent_of_their_mean_size": null}, "RPBE against r²SCAN+rVV10": {"on_each_member's_sign": {"agree": 0, "disagree": 2}, "on_each_pair's_order": {"agree": 0, "disagree": 0, "too_close_to_tell": 1}, "mean_difference": 1.04, "mean_absolute_difference_as_percent_of_the_mean_size": 154.1, "mean_absolute_difference_in_changes_between_members_as_percent_of_their_mean_size": null}}}, {"quantity": "the adsorption energy, in eV", "methods_and_checks": [{"for": ["H"], "about": "Plane-wave PAW DFT on slabs in the DFT code, with no zero-point terms. A learned potential proposed the structures, r²SCAN+rVV10 converged them, and any other method is a single point on those. This sort of step missed our check against measurements. Against 3 measured activation energies of hydrides' and HCl's sticking on Si(001) and Ge(001), with zero-point terms added and the lowest of our mechanisms for each, r²SCAN+rVV10 was off by 0.33 eV on average (98% of their mean size), and too low in each. On the same structures the error was 0.26 eV (77%) in HSE06-D3(BJ), 0.21 eV (62%) in rev-vdW-DF2, 0.19 eV (57%) in RPBE. An apparent activation energy of sticking is only a rough measure of the saddle's energy from the gas. RPBE has no dispersion term, so can put a state that dispersion binds, as it does a large adsorbed molecule, far too high. The methods' agreement is therefore also counted without it. A value “on a cluster” is a hybrid's on the slab, corrected to the named method on a cluster that is cut from it, and so isn't independent of that hybrid's."}, {"for": ["none"], "about": "Plane-wave PAW DFT on slabs in the DFT code, with no zero-point terms. A learned potential proposed the structures, r²SCAN+rVV10 converged them, and any other method is a single point on those. This sort of step missed our check against measurements. Against 3 measured activation energies of hydrides' and HCl's sticking on Si(001) and Ge(001), with zero-point terms added and the lowest of our mechanisms for each, r²SCAN+rVV10 was off by 0.33 eV on average (98% of their mean size), and too low in each. On the same structures the error was 0.26 eV (77%) in HSE06-D3(BJ), 0.21 eV (62%) in rev-vdW-DF2, 0.19 eV (57%) in RPBE. An apparent activation energy of sticking is only a rough measure of the saddle's energy from the gas. RPBE has no dispersion term, so can put a state that dispersion binds, as it does a large adsorbed molecule, far too high. The methods' agreement is therefore also counted without it."}], "members": [{"member": "H", "r²SCAN+rVV10": -1.51, "HSE06-D3(BJ)": -1.66, "rev-vdW-DF2": -1.27, "RPBE": -0.41, "ωB97M-V on a cluster": -1.54}, {"member": "none", "r²SCAN+rVV10": -1.55, "HSE06-D3(BJ)": -1.69, "rev-vdW-DF2": -1.24, "RPBE": -0.39}], "agreement": {"margin": 0.03, "all methods but RPBE and ωB97M-V on a cluster": {"on_each_member's_sign": {"agree": 2, "disagree": 0}, "on_each_pair's_order": {"agree": 0, "disagree": 0, "too_close_to_tell": 1}}, "all methods": {"on_each_member's_sign": {"agree": 2, "disagree": 0}, "on_each_pair's_order": {"agree": 0, "disagree": 0, "too_close_to_tell": 1}}, "HSE06-D3(BJ) against r²SCAN+rVV10": {"on_each_member's_sign": {"agree": 2, "disagree": 0}, "on_each_pair's_order": {"agree": 0, "disagree": 0, "too_close_to_tell": 1}, "mean_difference": -0.145, "mean_absolute_difference_as_percent_of_the_mean_size": 9.5, "mean_absolute_difference_in_changes_between_members_as_percent_of_their_mean_size": 25.0}, "rev-vdW-DF2 against r²SCAN+rVV10": {"on_each_member's_sign": {"agree": 2, "disagree": 0}, "on_each_pair's_order": {"agree": 0, "disagree": 0, "too_close_to_tell": 1}, "mean_difference": 0.275, "mean_absolute_difference_as_percent_of_the_mean_size": 18.0, "mean_absolute_difference_in_changes_between_members_as_percent_of_their_mean_size": 175.0}, "RPBE against r²SCAN+rVV10": {"on_each_member's_sign": {"agree": 2, "disagree": 0}, "on_each_pair's_order": {"agree": 0, "disagree": 0, "too_close_to_tell": 1}, "mean_difference": 1.13, "mean_absolute_difference_as_percent_of_the_mean_size": 73.9, "mean_absolute_difference_in_changes_between_members_as_percent_of_their_mean_size": 150.0}}}, {"quantity": "the reaction energy, in eV", "methods_and_checks": [{"for": ["H"], "about": "Plane-wave PAW DFT on slabs in the DFT code, with no zero-point terms. A learned potential proposed the structures, r²SCAN+rVV10 converged them, and any other method is a single point on those. This sort of step missed our check against measurements. Against 3 measured activation energies of hydrides' and HCl's sticking on Si(001) and Ge(001), with zero-point terms added and the lowest of our mechanisms for each, r²SCAN+rVV10 was off by 0.33 eV on average (98% of their mean size), and too low in each. On the same structures the error was 0.26 eV (77%) in HSE06-D3(BJ), 0.21 eV (62%) in rev-vdW-DF2, 0.19 eV (57%) in RPBE. An apparent activation energy of sticking is only a rough measure of the saddle's energy from the gas. RPBE has no dispersion term, so can put a state that dispersion binds, as it does a large adsorbed molecule, far too high. The methods' agreement is therefore also counted without it. A value “on a cluster” is a hybrid's on the slab, corrected to the named method on a cluster that is cut from it, and so isn't independent of that hybrid's."}, {"for": ["none"], "about": "Plane-wave PAW DFT on slabs in the DFT code, with no zero-point terms. A learned potential proposed the structures, r²SCAN+rVV10 converged them, and any other method is a single point on those. This sort of step missed our check against measurements. Against 3 measured activation energies of hydrides' and HCl's sticking on Si(001) and Ge(001), with zero-point terms added and the lowest of our mechanisms for each, r²SCAN+rVV10 was off by 0.33 eV on average (98% of their mean size), and too low in each. On the same structures the error was 0.26 eV (77%) in HSE06-D3(BJ), 0.21 eV (62%) in rev-vdW-DF2, 0.19 eV (57%) in RPBE. An apparent activation energy of sticking is only a rough measure of the saddle's energy from the gas. RPBE has no dispersion term, so can put a state that dispersion binds, as it does a large adsorbed molecule, far too high. The methods' agreement is therefore also counted without it."}], "members": [{"member": "H", "r²SCAN+rVV10": -1.92, "HSE06-D3(BJ)": -2.03, "rev-vdW-DF2": -1.51, "RPBE": -0.65, "ωB97M-V on a cluster": -2.01}, {"member": "none", "r²SCAN+rVV10": -1.84, "HSE06-D3(BJ)": -1.92, "rev-vdW-DF2": -1.42, "RPBE": -0.53}], "agreement": {"margin": 0.03, "all methods but RPBE and ωB97M-V on a cluster": {"on_each_member's_sign": {"agree": 2, "disagree": 0}, "on_each_pair's_order": {"agree": 1, "disagree": 0}}, "all methods": {"on_each_member's_sign": {"agree": 2, "disagree": 0}, "on_each_pair's_order": {"agree": 1, "disagree": 0}}, "HSE06-D3(BJ) against r²SCAN+rVV10": {"on_each_member's_sign": {"agree": 2, "disagree": 0}, "on_each_pair's_order": {"agree": 1, "disagree": 0}, "mean_difference": -0.095, "mean_absolute_difference_as_percent_of_the_mean_size": 5.1, "mean_absolute_difference_in_changes_between_members_as_percent_of_their_mean_size": 37.5}, "rev-vdW-DF2 against r²SCAN+rVV10": {"on_each_member's_sign": {"agree": 2, "disagree": 0}, "on_each_pair's_order": {"agree": 1, "disagree": 0}, "mean_difference": 0.415, "mean_absolute_difference_as_percent_of_the_mean_size": 22.1, "mean_absolute_difference_in_changes_between_members_as_percent_of_their_mean_size": 12.5}, "RPBE against r²SCAN+rVV10": {"on_each_member's_sign": {"agree": 2, "disagree": 0}, "on_each_pair's_order": {"agree": 1, "disagree": 0}, "mean_difference": 1.29, "mean_absolute_difference_as_percent_of_the_mean_size": 68.6, "mean_absolute_difference_in_changes_between_members_as_percent_of_their_mean_size": 50.0}}}]}